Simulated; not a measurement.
{"formula": "LuNiBC", "space_group": "P4/nmm", "property": "plasma frequency and Fermi velocity", "method": {"name": "r²SCAN", "program": "The DFT code and BoltzTraP2 26.3.1", "known_error": "In our tests on 28 metals, its plasma frequencies missed the measured ones by 13% in the median and were mostly too high, most of all in the magnets Fe and FeSn, at 1.7 and 2.6 times the measured."}, "notes": ["BoltzTraP2 interpolated the bands from 1365 irreducible k-points. The sums over the Fermi surface are at 300 K, without spin–orbit coupling. The plasma frequency is Drude's, unscreened. All electrons are taken to have one mean free path λ, which isn't calculated. Correlations that make electrons heavier are left out."], "structure": {"origin_choice": 2, "cell": {"a": 3.476, "c": 7.515}, "sites": [["Lu", "2c", 0.25, 0.25, 0.3394], ["Ni", "2a", 0.75, 0.25, 0], ["B", "2c", 0.25, 0.25, 0.8495], ["C", "2c", 0.25, 0.25, 0.6511]], "relaxed_in": "r²SCAN", "starting_structure": "a calculated one from the Materials Project"}, "values": {"plasma_frequency_eV": 3.49, "rms_fermi_velocity_1e5_m_per_s": 5.59, "resistivity_times_mean_free_path_1e-16_ohm_m2": 23.6, "lowest_plasma_frequency_eV": 3.36, "highest_plasma_frequency_eV": 3.74, "resistivity_times_mean_free_path_along_best_axis_1e-16_ohm_m2": 19.9, "resistivity_times_mean_free_path_along_worst_axis_1e-16_ohm_m2": 26.0}, "ground_state": {"method": "r²SCAN", "program": "dft", "energy_above_hull_meV_per_atom": 0, "magnetic_order": "none"}, "notes_on_the_results": {"notes": ["The plasma frequency is 3.36 eV in the ab plane and 3.74 along c, with a root mean square of 3.49. On their own k-mesh, these sums have 0.17 states per eV and atom at the Fermi level.", "The resistivity times λ is 26.0 × 10⁻¹⁶ Ω m² in the ab plane and 19.9 along c, with a harmonic mean of 23.6."]}, "run_times": {"this_property": ["r²SCAN single point with band energies, 2 runs (8 atoms, 486 k-points): 13 s (bands at 90 k-points) and 19 s (bands at 216 k-points) on 4 vCPUs (AMD EPYC).", "r²SCAN single point with band energies, 6 runs (8 atoms, 486 k-points): from 8 s (bands at 525 k-points) to 12 s (bands at 682 k-points) on 16 vCPUs (AMD EPYC), summing to 61 s.", "BoltzTraP2, band interpolation and Boltzmann transport, 4 runs (8 atoms, 6 bands): from 8 s (90 irreducible k-points) to 28 s (1,365 irreducible k-points) on 4 vCPUs (AMD EPYC), summing to 59 s.", "Together these used 22 vCPU-minutes."]}}